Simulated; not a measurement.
{"fragment": "CH2CH", "formula": "C2H3", "covered_by": "CH3C*, 4 in the cell, or 3.9 a nm²", "face": "Ir(111)", "about": "Part of a network of reactions for the thermal atomic layer deposition of Ir on itself. The slab was cut from the crystal at rev-vdW-DF2's lattice (a = 3.859 Å), and is 11.1 Å thick, with its lowest 67% of atoms held. In rev-vdW-DF2's tests of this slab with Cl, CO and an adatom, a finer k-mesh than the energies' moved an energy of adsorption by up to 0.02 eV (1.0%), a wider cell (where the site was the same) by 0.05 eV (2.3%), and more held layers by 0.06 eV (2.9%), where the percentages are of those energies' mean size.", "method": "Plane-wave PAW DFT in our DFT code. rev-vdW-DF2 made the structures and vibrations, from starts that learned potentials proposed, and r²SCAN+rVV10, optB88-vdW and RPBE are single points on those structures. optB88-vdW is close kin to rev-vdW-DF2, so their agreement shows little. RPBE has no dispersion, so it binds large fragments too weakly, to the slab and to each other. A star marks what is adsorbed. Energies are electronic, with no zero-point energy unless they say so. PET-MAD ran with D3 dispersion. The slab is Ir96, with its lowest 64 atoms held, in a cell of 1.03 nm² by 27.5 Å, with a dipole correction. Its k-mesh is 2×2 shifted for structures and 3×3 shifted for energies, which are extrapolated from a Gaussian smearing of 0.2 eV. Each energy had a search for lower electronic states. rev-vdW-DF2's also tested for a magnet, and the other methods have spin only where it found one. In a bond or a structure the slab's atoms are marked (s) and the layer's (l), and z is from the slab's highest atom under the layer alone. Atoms count as bonded within 1.22 times the sum of their covalent radii plus 0.1 Å, and hollows of different stacking aren't told apart. Wavenumbers are with the slab held still, so by the reduced mass the stretch of a bond to one of its atoms is too low, by up to about half where that atom is much the lighter. The layer is held still too, so the stretch of a heavy atom's bond to one of its light atoms can be several times too low. The layer's copies are spectators, and whatever the equation names is added to them. Every structure has that same count, which stay whole on the slab but are arranged anew, and its energy is taken against the layer alone, as its own search arranged it, which needn't be the lowest way. What is added can squeeze the spectators into the rest of a small cell, which can cost more than on a wide face at this coverage. Only a metal atom that is added, bare or in a complex, may bond to spectators, and not if one of its ligands is their like. Any other bond to one counts as another species, and so as another step. Whether such a layer would form, or last at a process's temperature, isn't tested here.", "the_layer_alone_in_rev-vdW-DF2": {"copies_by_their_bonds": {"C to 3 Ir": 4}}, "known_errors": ["Against 9 binding energies of H, O and small molecules on Ru, Rh and Ir, derived from measurements, the mean absolute error was 0.33 eV (29% of the mean size) in rev-vdW-DF2, 0.49 (43%) in r²SCAN+rVV10, 0.33 (29%) in optB88-vdW and 0.29 (25%) in RPBE. In rev-vdW-DF2, all of them were too strong. RPBE's error is mostly that of NH₃ and two alkanes, which it binds too weakly or not at all. In rev-vdW-DF2, 7 differences between them of over 0.2 eV (0.61 on average) were 25% off, and 100% had the right sign. So rev-vdW-DF2 missed our pass mark (0.2 eV and 25%, with differences under 50% off and 85% right in sign). Trends between faces are barely tested. No measured case had a halogen, a precursor or a large ligand, or was on Mo or a compound.", "That check is of clean faces. Among spectators only two values were checked, water's binding among O on Ru and CO's barrier to burning among O on Rh (with 0.44 of a layer, against the measured 0.5), and the mean absolute error was 0.18 eV (20% of the mean size) in rev-vdW-DF2, 0.33 (37%) in r²SCAN+rVV10, 0.18 (21%) in optB88-vdW and 0.27 (30%) in RPBE. These are too few for a pass.", "A lower arrangement may exist. A fragment that is no step's reactant has seldom had such a start.", "Of 161 random states and tops on covered faces, a search twice as long from another seed found one lower by over 0.1 eV for 29 (18%), by 1.12 eV at most, and only a higher one for 25. It found one for 1 of the 2 that had none.", "In 14 random cases with no spin in the narrower cells, VASP's r²SCAN+rVV10 gave the saddles' heights over their two ends within 0.008 eV of this program's on average (1.0% of their mean size), and 0.04 eV at worst."], "search": "The learned potential PET-MAD relaxed 72 starts, and then 32 changes to the lowest. Some were set aside, as it broke up (2 starts); a spectator broke up (2 starts). Another learned potential relaxed the lowest again. DFT relaxed 4 of the proposed structures.", "reaction": "2 CH4(g) → CH2CH* + 2.5 H2(g)", "its_energy_eV": {"covered": {"rev-vdW-DF2": 1.54, "r²SCAN+rVV10": 1.64, "optB88-vdW": 1.58, "RPBE": 2.53, "range": "0.99 eV, 54% of their mean size (0.10 eV without RPBE)", "signs": "agree"}, "clean": {"rev-vdW-DF2": 1.3, "r²SCAN+rVV10": 1.39, "optB88-vdW": 1.36, "RPBE": 2.14}}, "rise_from_the_clean_face_eV": {"rev-vdW-DF2": 0.24, "r²SCAN+rVV10": 0.25, "optB88-vdW": 0.22, "RPBE": 0.39, "range": "0.17 eV, 62% of their mean size (0.03 eV without RPBE)", "signs": "agree"}, "in_rev-vdW-DF2": {"bonded": "C to 2 Ir; C to 1 Ir", "bonded_on_the_clean_face": "C to 2 Ir; C to 1 Ir", "bonds_to_the_slab_Å": {"C1–Ir(s)": [2.07, 2.11], "C3–Ir(s)": [2.13]}, "own_bonds_Å": {"C1–H2": 1.1, "C1–C3": 1.48, "C3–H4": 1.1, "C3–H5": 1.1}, "bader_charge_e": -0.27, "bader_charges_e": {"C1": -0.22, "H2": 0.03, "C3": -0.1, "H4": 0.01, "H5": 0.01}, "work_function_eV": {"the_layer_alone": 4.3, "with_it": 4.14}, "wavenumbers_cm-1": "220 246 383 500 601 690 764 937 1001 1044 1113 1380 2907 2928 2961", "to_the_nearest_spectators_Å": ["H4–H(l) 2.80", "H5–H(l) 2.93", "C1–C(l) 3.07"], "structure_Å": "C1 0.00 0.00 1.63; H2 -0.03 -0.78 2.40; C3 0.01 1.43 2.00; H4 -0.91 1.79 2.49; H5 0.90 1.76 2.57; Ir(s) -1.22 -0.27 -0.02; Ir(s) 1.45 -0.28 0.12; Ir(s) 0.11 2.12 -0.01; H(l) -2.62 3.93 3.04; H(l) 3.30 3.35 3.10; C(l) 2.87 -1.04 1.37"}, "doubts": ["Some of these results are doubtful; see the notes after them."], "notes_on_the_results": {"doubts": ["In rev-vdW-DF2 1 of 4 starts of CH2CH* on the clean face didn't stay as they were. The lowest of those became CH2C* + H*, 0.38 eV below the given state, which may be short-lived."]}, "run_times": ["a search for a fragment's layers with the learned potential PET-MAD (156 atoms): 2,555 s on 16 vCPUs (AMD EPYC).", "anneals by molecular dynamics, and relaxations with a learned potential, and not DFT (116 atoms): 115 s on one shared H100.", "relaxations with a learned potential, and not DFT, 2 runs (116 to 121 atoms): 1 s each on one shared H100.", "rev-vdW-DF2 relaxation of a slab in our DFT code, 9 runs (116 to 121 atoms): 72 to 300 s each on 16 vCPUs (AMD EPYC, Intel Xeon).", "rev-vdW-DF2 single point on a slab in our DFT code, with a search for lower electronic states, 3 runs (116 to 121 atoms): 41 to 697 s each on 16 vCPUs (AMD EPYC).", "a search for a fragment's poses with the learned potential PET-MAD (101 atoms): 114 s on 16 vCPUs (AMD EPYC).", "a search for a fragment's poses among spectators with the learned potential PET-MAD (121 atoms): 375 s on 16 vCPUs (AMD EPYC).", "r²SCAN+rVV10 single point on a slab in our DFT code, with a search for lower electronic states, 2 runs (116 to 121 atoms): 232 to 303 s each on 16 vCPUs (AMD EPYC, Intel Xeon).", "optB88-vdW single point on a slab in our DFT code, with a search for lower electronic states, 2 runs (116 to 121 atoms): 72 to 143 s each on 16 vCPUs (AMD EPYC).", "RPBE single point on a slab in our DFT code, with a search for lower electronic states, 2 runs (116 to 121 atoms): 50 to 56 s each on 16 vCPUs (AMD EPYC).", "rev-vdW-DF2 force constants of an adsorbate by finite differences in our DFT code (121 atoms): 798 s on 16 vCPUs (Intel Xeon)."]}